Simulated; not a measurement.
{"step": "Si–H + HCl → Si–Cl + H₂", "site": "a dangling bond on Si, backed by one Ge, one O and one Si", "place": "0.6 Å into the Si₀.₇₅Ge₀.₂₅ from interface 1, the upper (001) face of Si₀.₇₅Ge₀.₂₅ under SiO₂", "stack": "HfO₂/SiO₂ on Si₀.₇₅Ge₀.₂₅(001)", "series": ["a molecule that takes the H off one passivated site (at H102, a dangling bond on Si, backed by one Ge, one O and one Si) in a stack of HfO₂/SiO₂ on Si₀.₇₅Ge₀.₂₅(001), by the molecule", "the step X–H + HCl → X–Cl + H₂ (X is the site's own atom), at the dangling bonds in a stack of HfO₂/SiO₂ on Si₀.₇₅Ge₀.₂₅(001)", "X–H + HCl → X–Cl + H₂ (X is the site's own atom), at the dangling bond that H102 leaves in a stack of HfO₂/SiO₂ on Si(001), and in stacks of the same bonding, by the channel's share of Ge"], "model": "The clean cell has 289 atoms and is 10.9 × 10.9 Å in the plane. It repeats 16 Å of Si₀.₇₅Ge₀.₂₅, 6 Å of amorphous SiO₂, 10 Å of amorphous HfO₂ and 6 Å of amorphous SiO₂, with no vacuum. The cell is a periodic stack of 16 Å of Si₀.₇₅Ge₀.₂₅(001), at Si's r²SCAN lattice in the plane, and 10 Å of amorphous HfO₂, of about 9.5 g/cm³, with 6 Å of amorphous SiO₂ between them on each side. The alloy is ordered, and its outermost plane on each face is all Si. The channel's two faces have 24 Si–O and 4 Si–H bonds, and 2 Si–Si between their own atoms. The film has just enough oxygen to close every shell. The learned potentials NEP89 and PET-MAD melted the film and cooled it over about 160 ps, with restraints that kept the faces' chosen bonds, the layers and a small dipole, and kept it from crystallising. It was chosen from several such quenches for a clean gap and a weak field in the channel, in r²SCAN, as HfO₂/SiO₂ on Si(001), whose elements were then changed. r²SCAN made and undid 12 defects in it, to let it settle, and relaxed its atoms and its period. A real interface has many local structures, and this is only one model.", "method": "Plane-wave PAW DFT in our DFT code, with waves that fade out about a cutoff of 510 eV and end at 561, the one k-point (¼, ¼, ¼) and 0.01 eV of Gaussian smearing. A model of springs sketched routes for this step, with its possible partners and the sides from which they meet. A learned potential followed those, and proposed 2 routes. The meta-GGA r²SCAN took a single point at each one's top, and relaxed the ends of each, with all atoms free in a fixed lattice. It ran a climbing-image nudged elastic band of five inner images on 2 of them, and the one with about the lowest top is given, with a preference for the named bonds and for low ends. The screened hybrid HSE06 then relaxed that route's ends and band again. The values in the double range-separated hybrid HISS are single points on HSE06's structures. The values in r²SCAN+rVV10 and the GGA RPBE are single points on r²SCAN's structures. The periodic images of each stage's fitted dipole are removed by this study's own model of layered dielectrics. Every functional's start, top and end were solved with a search for lower electronic states. This is one step at one site of one model, and another mechanism can be lower. The energies have no vibrations, tunnelling or temperature.", "known_errors": "Against 10 measured activation energies of H₂'s reaction with dangling bonds and of the H's loss, with zero-point terms, HSE06 was 0.35 eV off on average (16% of their size). That missed our marks, but beat predicting no change between like cases. The others' mean misses were: HISS 0.36 eV (17%), r²SCAN 0.39 eV (18%). At the Si and Ge of a channel, its barriers counted from H₂ in the gas were on average 0.33 eV too low (21%), and its energies to free an H atom 0.48 eV too high (18%). Some of the measured barriers count from H₂ dissolved in the oxide, which could move that first error by 0.1 eV (6%) either way. Those are all in Si, SiGe, SiC or SiO₂, and no other material's, passivant's or step's energy was checked. In 162 cases drawn at random, a wider search from another seed found a top over 0.1 eV lower in r²SCAN for 11, by up to 1.05 eV (65% of its barrier). In 124 cases, VASP's r²SCAN barrier on the same structures differed by 0.01 eV on average (0.9%). A site alone was relaxed once from the clean stack's structure, with no search for lower forms. ", "notes": ["In r²SCAN the program warned that an end may lie above its minimum, which would make the barrier from it too low."], "conventions": "The reaction energy is the end's less the start's. Each is this route's own local minimum, with the reactants or the products side by side, and their lowest form can lie well under it. Atoms keep their numbers in the clean stack, but for added ones and the site's own H, which follow those, and z runs across the layers. Each near atom is given in one periodic image, so a bond may cross the cell's edge. An IAO charge is an atom's charge in our DFT code's intrinsic atomic orbitals.", "bonds_in_HSE06": {"broken": ["Si91–H290", "Hf140–Cl291", "Cl291–H292"], "formed": ["Si91–Cl291", "H290–H292"]}, "barrier_eV": {"HSE06": 2.61, "HISS": 2.71, "r²SCAN": 2.62, "r²SCAN+rVV10": 2.61, "RPBE": 2.82}, "reverse_barrier_eV": {"HSE06": 2.05, "HISS": 2.17, "r²SCAN": 2.16, "r²SCAN+rVV10": 2.17, "RPBE": 2.11}, "reaction_energy_eV": {"HSE06": 0.56, "HISS": 0.54, "r²SCAN": 0.46, "r²SCAN+rVV10": 0.44, "RPBE": 0.71}, "eV over the neutral passivated site alone and HCl in the gas": {"start": {"HSE06": -0.49, "HISS": -0.56, "r²SCAN": -0.72, "r²SCAN+rVV10": -1.01, "RPBE": -0.09}, "top": {"HSE06": 2.12, "HISS": 2.15, "r²SCAN": 1.91, "r²SCAN+rVV10": 1.61, "RPBE": 2.73}, "end": {"HSE06": 0.07, "HISS": -0.02, "r²SCAN": -0.25, "r²SCAN+rVV10": -0.57, "RPBE": 0.62}}, "eV over the neutral passivated site alone and H₂ in the gas": {"start": {"HSE06": -0.25, "HISS": -0.28, "r²SCAN": -0.25, "r²SCAN+rVV10": -0.33, "RPBE": -0.16}, "top": {"HSE06": 2.35, "HISS": 2.43, "r²SCAN": 2.38, "r²SCAN+rVV10": 2.29, "RPBE": 2.66}, "end": {"HSE06": 0.31, "HISS": 0.26, "r²SCAN": 0.22, "r²SCAN+rVV10": 0.11, "RPBE": 0.55}}, "reaction_energy_between_the_separated_parts_eV": {"HSE06": -0.24, "HISS": -0.28, "r²SCAN": -0.47, "r²SCAN+rVV10": -0.68, "RPBE": 0.07}, "agreement_of_the_functionals": {"spread_of_the_barrier": "0.21 eV, or 8% of HSE06's barrier", "all_give_the_reaction_energy_one_sign": true}, "paths": {"HSE06": {"distance_along_it_angstrom": [0.0, 2.53, 4.53, 7.86, 12.27, 16.13, 18.51], "uncorrected_energy_eV": [0.0, 0.16, 0.1, 0.91, 2.6, 0.93, 0.55], "lengths_angstrom": {"Si91–H290": [1.48, 1.48, 1.48, 1.48, 1.63, 3.56, 4.92], "Si91–Cl291": [6.64, 6.72, 6.85, 5.06, 2.72, 2.08, 2.08], "Hf140–Cl291": [2.73, 2.72, 2.7, 4.4, 7.28, 7.48, 7.42], "H290–H292": [5.2, 5.63, 4.55, 2.37, 0.84, 0.73, 0.74], "Cl291–H292": [1.32, 1.29, 1.29, 1.28, 1.7, 3.54, 4.98]}}, "r²SCAN": {"distance_along_it_angstrom": [0.0, 2.77, 5.43, 10.58, 13.28, 16.2, 19.56], "uncorrected_energy_eV": [0.0, 0.06, 0.01, 1.52, 2.62, 1.18, 0.46], "lengths_angstrom": {"Si91–H290": [1.48, 1.48, 1.48, 1.48, 1.63, 2.88, 4.89], "Si91–Cl291": [6.62, 6.73, 6.59, 3.92, 2.72, 2.09, 2.08], "Hf140–Cl291": [2.73, 2.71, 2.75, 5.67, 7.21, 7.5, 7.4], "H290–H292": [5.17, 5.49, 5.1, 1.33, 0.85, 0.73, 0.74], "Cl291–H292": [1.32, 1.31, 1.31, 1.31, 1.69, 2.97, 4.96]}}}, "hydrogen's_vibrations_in_r²SCAN": {"moving_atoms_with_all_others_held": ["H290", "H292"], "harmonic_modes_per_cm": {"start": [468, 680, 698, 797, 2196, 2409], "top": [294, 557, 752, 1255, 1582, 2807], "end": [118, 267, 349, 396, 566, 4461]}, "note": "The top's unstable mode needs atoms that are held here, so it isn't among these, and the top's zero-point term keeps a mode too many.", "zero_point_energy_to_add_eV": {"barrier": {"H": 0.0, "D": 0.0}, "reverse_barrier": {"H": 0.068, "D": 0.048}, "reaction_energy": {"H": -0.068, "D": -0.048}}}, "rates": {"about": "Estimates as (kT/h) exp(−barrier/kT), with any zero-point term above, and with no entropy or tunnelling. They are for atoms that already lie as at that end, so the supply of a reactant isn't in them. A barrier under 0.15 eV has none, nor has a path with no top between its ends, or an end that is held or that lies over a dip. The isotope ratio is from the harmonic partition functions of the modes above. An error of 0.1 eV is a factor of 18 at 125 °C, and of 6 at 400 °C.", "forward at 125 °C": {"log10_per_second": {"HSE06": -20.1, "HISS": -21.4, "r²SCAN": -20.2, "r²SCAN+rVV10": -20.1, "RPBE": -22.8}, "spread_in_decades": 2.7, "rate_over_that_with_D_for_every_moving_H": 1.0}, "forward at 400 °C": {"log10_per_second": {"HSE06": -6.4, "HISS": -7.1, "r²SCAN": -6.5, "r²SCAN+rVV10": -6.4, "RPBE": -8.0}, "spread_in_decades": 1.6, "rate_over_that_with_D_for_every_moving_H": 1.0}, "reverse at 125 °C": {"log10_per_second": {"HSE06": -13.9, "HISS": -15.4, "r²SCAN": -15.3, "r²SCAN+rVV10": -15.4, "RPBE": -14.7}, "spread_in_decades": 1.5, "rate_over_that_with_D_for_every_moving_H": 1.0}, "reverse at 400 °C": {"log10_per_second": {"HSE06": -2.7, "HISS": -3.6, "r²SCAN": -3.5, "r²SCAN+rVV10": -3.6, "RPBE": -3.2}, "spread_in_decades": 0.9, "rate_over_that_with_D_for_every_moving_H": 1.1}}, "electrons_in_HSE06": {"gap of Si₀.₇₅Ge₀.₂₅, eV": 0.91, "start": {"iao_charges": {"H290": -0.11, "Cl291": -0.09, "H292": 0.26, "Si91": 0.69}}, "top": {"iao_charges": {"H290": 0.0, "Cl291": -0.45, "H292": 0.15, "Si91": 0.82}}, "end": {"iao_charges": {"H290": 0.01, "Cl291": -0.28, "H292": -0.01, "Si91": 0.85}}}, "ends_in_HSE06": {"start": [{"atom": "H290", "bonds_angstrom": {"Si91": 1.477}}, {"atom": "Cl291", "bonds_angstrom": {"H292": 1.315, "Hf140": 2.729}, "bond_angles_degrees": [100.6]}, {"atom": "H292", "bonds_angstrom": {"Cl291": 1.315}}, {"atom": "Si91", "bonds_angstrom": {"H290": 1.477, "O97": 1.658, "Si88": 2.32, "Ge81": 2.338}, "bond_angles_degrees": [106.9, 107.5, 107.8, 110.3, 111.3, 113.1]}], "end": [{"atom": "H290", "bonds_angstrom": {"H292": 0.739}}, {"atom": "Cl291", "bonds_angstrom": {"Si91": 2.079}}, {"atom": "H292", "bonds_angstrom": {"H290": 0.739}}, {"atom": "Si91", "bonds_angstrom": {"O97": 1.653, "Cl291": 2.079, "Si88": 2.307, "Ge81": 2.321}, "bond_angles_degrees": [97.7, 104.1, 108.6, 110.0, 118.1, 118.5]}]}, "near_atoms_in_HSE06_angstrom": {"start": {"H292": [2.77, 3.78, 2.71], "H290": [-0.03, 0.45, -0.12], "Cl291": [3.67, 2.82, 2.68], "Si91": [-0.8, -0.15, -1.23], "O272": [0.26, -1.38, 1.81], "O129": [-1.62, 0.58, 1.72], "O97": [-1.9, -1.26, -0.68], "Si217": [-1.19, -0.86, 2.37], "Ge81": [0.74, -1.28, -2.58], "Si175": [-1.91, 2.15, 1.92], "Si88": [-1.97, 1.49, -2.38], "O205": [-0.49, 2.94, 1.94], "O237": [-2.48, -1.85, 2.17], "O98": [0.75, -3.97, -0.74], "O103": [1.63, 3.29, 0.34], "Si275": [0.45, 4.02, 1.21], "Si94": [-3.0, -2.4, -1.14], "O120": [1.84, -3.48, 2.28], "O105": [-3.5, -3.19, 0.21], "O100": [-0.5, 4.94, 0.28], "Si251": [-3.83, -2.64, 1.69], "Si89": [-0.28, -5.17, -1.16], "O156": [-0.25, -4.17, 3.59], "O214": [1.25, 4.86, 2.38], "Si254": [1.27, -4.62, 3.24], "O169": [5.16, 0.14, 3.0], "O289": [-4.21, -3.82, 2.7], "O241": [2.13, -4.81, 4.58], "H104": [4.45, -5.41, 0.35], "O262": [-2.58, -5.1, 4.19], "O173": [3.33, 2.86, 5.77], "O201": [-5.03, 4.77, 3.71], "Hf140": [5.11, 3.42, 4.93]}, "top, those over 0.1 Å from the start": {"H292": [0.0, 0.0, 0.0], "H290": [-0.48, -0.69, 0.09], "Cl291": [1.1, 1.16, -0.56], "Si91": [-0.95, -0.4, -1.44], "O272": [0.29, -1.43, 1.9], "O97": [-2.14, -1.39, -0.92], "Ge81": [0.77, -1.39, -2.64], "O205": [-0.42, 2.86, 1.88], "O103": [1.84, 3.66, 0.48], "Si94": [-3.21, -2.59, -1.22], "O105": [-3.6, -3.27, 0.21], "O156": [-0.24, -3.97, 3.71], "O214": [0.99, 4.92, 2.55], "Si254": [1.22, -4.57, 3.32], "H104": [4.59, -5.33, 0.31], "O173": [3.33, 2.88, 5.63], "Hf140": [5.17, 3.44, 5.03]}, "end, those over 0.1 Å from the start": {"H292": [-1.19, -3.66, 1.25], "H290": [-1.52, -4.32, 1.23], "Cl291": [0.55, 0.8, -0.16], "Si91": [-0.8, -0.21, -1.39], "O272": [0.17, -1.45, 1.82], "Ge81": [0.76, -1.39, -2.65], "O237": [-2.58, -1.83, 2.21], "O103": [1.76, 3.39, 0.43], "O105": [-3.63, -3.07, 0.2], "O100": [-0.5, 4.78, 0.2], "O156": [-0.25, -4.06, 3.68], "O214": [1.09, 4.95, 2.4], "O169": [5.08, 0.22, 3.01], "O173": [3.31, 2.87, 5.62], "Hf140": [5.16, 3.43, 5.02]}}, "other_routes_in_r²SCAN": ["Its top lies 0.03 eV under the given one's."], "run_times": ["r²SCAN relaxation in our DFT code (289 atoms): 197 s on 16 vCPUs (AMD EPYC).", "r²SCAN single point with a search for lower states in our DFT code (289 atoms): 242 s on 32 vCPUs (AMD EPYC).", "sketches of the reaction's routes from a model of springs: 4 s on 2 vCPUs (AMD EPYC).", "searches for saddles and their ends with a learned potential, and not DFT (291 atoms): 146 s on one shared H100.", "r²SCAN single point in our DFT code, 2 runs (291 atoms): 76 to 129 s each on 16 vCPUs (AMD EPYC).", "r²SCAN relaxation of a reaction's end in our DFT code, 4 runs (291 atoms): 271 to 875 s each on 16 vCPUs (AMD EPYC, AMD EPYC 9755, Intel Xeon).", "r²SCAN elastic band in our DFT code, 2 runs (291 atoms): 1,992 to 13,691 s each on 32 vCPUs (AMD EPYC, Intel Xeon).", "r²SCAN single point with a search for lower states in our DFT code, 4 runs (289 to 291 atoms): 21 to 24 s each on one H100.", "r²SCAN relaxation of a reaction's end in our DFT code (289 atoms): 21 s on one H100.", "HSE06 relaxation in our DFT code (289 atoms): 642 s on 32 vCPUs (AMD EPYC).", "HSE06 single point with a search for lower states in our DFT code (289 atoms): 87 s on one H200.", "HSE06 relaxation of a reaction's end in our DFT code, 3 runs (289 to 291 atoms): 26 to 37 s each on one H100.", "HSE06 elastic band in our DFT code (291 atoms): 293 s on one H100.", "HSE06 single point with a search for lower states in our DFT code, 4 runs (289 to 291 atoms): 80 to 96 s each on one H100.", "HISS single point with a search for lower states in our DFT code, 5 runs (289 to 291 atoms): 100 to 115 s each on one H100.", "RPBE single point with a search for lower states in our DFT code, 4 runs (289 to 291 atoms): 14 to 17 s each on one H100.", "RPBE single point with a search for lower states in our DFT code (289 atoms): 91 s on 32 vCPUs (AMD EPYC).", "r²SCAN+rVV10 single point with a search for lower states in our DFT code, 4 runs (289 to 291 atoms): 16 to 25 s each on one H100.", "r²SCAN+rVV10 single point with a search for lower states in our DFT code (289 atoms): 119 s on 32 vCPUs (AMD EPYC).", "r²SCAN displacements of hydrogen in our DFT code, 3 runs (291 atoms): 1,369 to 2,135 s each on 16 vCPUs (AMD EPYC, Intel Xeon)."]}